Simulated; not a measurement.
{"material": "amorphous SiO₂/largely crystalline HfO₂ with an oxide layer of 75% P and 25% Sr", "family": "dipole layers between amorphous silica and largely crystalline hafnia", "design": {"dopant": "Sr", "codopant": "P", "share": 75}, "added_cations_1e14_per_cm2": {"P": 5.44, "Sr": 1.81}, "method": "Learned potentials made this structure. NEP89 quenched the two films, and PET-MAD relaxed them, and then, with every mass set to 25 u, melted the middle of the stack at 5000 K, held it at 3200 K for 4.5 ps, cooled it to 1400 K in 9 ps and then to 100 K, and relaxed it. r²SCAN at 500 eV (PAW, Γ point, dipole correction) then relaxed it for up to 12 steps, towards 0.12 eV/Å. Atoms tagged 0 stayed where the potentials put them, and those tagged 2 moved as one body. The undoped stacks' and crystalline oxides' values were calculated beforehand in the DFT code, with the same PAW files. A threshold shift is the vacuum step of a blank, which is the same stack with a layer of HfO₂, less this stack's. In trials with P alone, no chain of bonds joined the silica to the hafnia in 3 of 16 cells. The shift of such a cell is that of two separate faces with the oxide between them, and not of a bonded gate stack.", "check_against_measurements": "This method missed its check: for six elements, differences between mean shifts were 0.32 V off, where 0.25 was allowed and predicting no change gives 0.44. That supports a large change's direction, and not its size. The other quantities are unchecked. No measured shift was compared for P. Measured with Sr alone, in other stacks: the most negative of five caps of unknown dose (Kirsch et al., Applied Physics Letters, 2008), whose shifts were 0.25 to 0.6 V in size (Sivasubramani et al., VLSI Symposium 2007).", "limits": "There is no silicon channel, gate metal or fixed charge, and the layer was put at the interface by hand. The potentials have no explicit long-range electrostatics. PET-MAD's energies favour large dipoles more than r²SCAN's do, so it probably exaggerates differences between layers. The slab's free faces can set its gap. The melt's height is fixed by an assumed volume for each oxide, which the added thickness mostly repeats.", "note": "This is one small glass. Its step scatters from glass to glass by 0.6 to 1.2 V, depending on the layer, so only the mean of many is a prediction. A state's shares are as the DFT code divides it among the atoms, and another division would give other shares.", "zero_of_the_shifts": "The blank only adds HfO₂ to HfO₂, which should shift nothing, yet its vacuum step lies 0.26 ± 0.05 V from that of the stack with no layer, for an unknown cause. So the zero of these shifts is unsure by about that much, and those from the blank were mostly more negative than the measured ones.", "threshold_shift_of_all_cells_V": {"mean": -0.526, "standard_error": 0.096, "cells": 126, "mean_from_the_stack_with_no_layer": -0.262}, "r2SCAN": {"vacuum_step_hafnia_less_silica_eV": -2.053, "slab_gap_eV": 3.652, "highest_filled_state_shares": {"O": 0.94, "Si": 0.0, "Hf": 0.05, "Sr": 0.0, "P": 0.0}, "lowest_empty_state_shares": {"O": 0.43, "Si": 0.0, "Hf": 0.57, "Sr": 0.0, "P": 0.0}, "threshold_shift_V": 1.103, "largest_force_left_eV_per_angstrom": 0.116, "dopants": {"P": {"effective_coordination_number": 3.93, "oxygen_bond_angstrom": 1.536, "share_of_its_oxygens_on_Si": 0.04, "share_of_its_oxygens_on_Hf": 0.78}, "Sr": {"effective_coordination_number": 6.36, "oxygen_bond_angstrom": 2.579, "share_of_its_oxygens_on_Si": 0.13, "share_of_its_oxygens_on_Hf": 0.67}}, "Si_O_Si_bridges": 47, "oxygens_on_one_Si": 2, "O_O_bonds": 0}, "structure_from_the_learned_potentials": {"cell_angstrom": [10.5, 10.5, 30.0], "elements": "O O O O Si O O Si O O O Si O O Si O O Si O O O O O O O O O O Si O Si O Si O O Si O Si O O O O Si O Si O O Si O O Si Si Si O O Si O O O O O Si Si O Si Si O Si Si Si O O O O O O O O O O Hf Hf Hf Hf Hf O Hf O O Hf Hf O O O O O O O O Hf O O O Hf Hf O Hf O O Hf Hf O Hf O O Hf O O O O O O Hf O O Hf Hf Hf O O Hf Hf Hf O Hf O O O O O O O O O O O Sr O O P P O P O P O O O O P P O O O O O O O Sr", "tags": "0100001010110000100011001011011001110111011010101010100011111110001101102121212122212111221212222211221212211112222121111221121121112222111112211111111111111111111111111", "positions_angstrom": [[1.927, 1.31, 7.679], [7.7, 7.598, 11.366], [3.949, 4.829, 5.908], [0.362, 1.265, 5.558], [1.901, 1.433, 6.046], [4.692, 8.739, 5.424], [6.454, 5.766, 12.743], [2.369, 4.428, 6.038], [0.372, 9.886, 14.387], [0.579, 6.617, 7.482], [10.288, 7.778, 9.942], [4.844, 5.552, 12.958], [9.398, 4.539, 7.259], [5.057, 4.369, 8.108], [8.849, 8.543, 6.104], [2.846, 0.21, 5.532], [1.082, 8.913, 12.085], [0.757, 1.27, 8.795], [10.086, 7.746, 5.382], [2.122, 8.178, 5.903], [9.164, 9.718, 12.387], [8.806, 5.22, 11.596], [7.41, 8.107, 5.471], [7.438, 3.297, 8.484], [5.321, 3.104, 10.314], [5.612, 6.641, 6.717], [4.886, 7.887, 9.553], [2.436, 7.673, 10.311], [5.364, 5.053, 6.678], [0.382, 3.717, 11.984], [4.395, 2.757, 11.599], [6.166, 9.104, 7.542], [8.04, 3.655, 7.007], [2.796, 2.693, 11.415], [0.076, 4.955, 9.591], [9.714, 8.978, 8.999], [9.86, 1.13, 7.991], [0.197, 10.067, 12.768], [4.8, 1.245, 12.04], [0.776, 2.187, 10.042], [2.357, 2.89, 5.484], [8.46, 9.608, 9.836], [7.402, 6.0, 11.437], [6.804, 4.389, 6.196], [1.22, 2.4, 11.605], [1.598, 4.3, 7.493], [4.216, 9.117, 11.745], [5.981, 8.136, 6.234], [6.7, 10.002, 11.757], [1.528, 5.65, 5.283], [5.2, 10.352, 11.312], [9.491, 1.085, 6.404], [6.164, 4.026, 9.276], [8.904, 10.156, 5.952], [3.611, 9.394, 7.73], [0.962, 7.053, 5.964], [4.196, 5.89, 14.391], [0.528, 10.033, 9.129], [6.696, 5.341, 10.101], [0.733, 1.048, 12.369], [4.66, 3.897, 12.751], [8.023, 9.197, 11.344], [3.942, 7.751, 10.877], [8.875, 8.168, 7.678], [4.966, 9.235, 8.621], [0.256, 5.11, 7.997], [4.18, 6.41, 11.743], [10.362, 5.042, 11.213], [3.306, 9.262, 6.13], [0.995, 7.698, 11.022], [5.119, 10.47, 9.673], [8.444, 2.309, 6.184], [2.623, 6.582, 24.655], [0.108, 2.642, 18.688], [2.619, 1.333, 24.658], [5.569, 5.409, 16.536], [6.121, 9.022, 24.714], [9.723, 10.181, 21.127], [4.368, 1.372, 22.704], [7.032, 6.246, 18.37], [9.621, 5.211, 23.183], [4.371, 2.625, 24.288], [0.872, 7.874, 24.285], [9.407, 3.555, 17.323], [7.87, 7.875, 24.285], [3.918, 8.181, 17.095], [2.729, 9.46, 18.257], [9.748, 2.752, 21.115], [7.87, 1.375, 22.703], [0.871, 2.624, 24.286], [0.387, 4.144, 20.042], [2.622, 9.023, 24.717], [2.189, 5.428, 20.467], [0.872, 4.096, 22.897], [0.867, 1.374, 22.702], [2.621, 3.774, 24.715], [9.62, 6.579, 24.656], [7.868, 6.624, 22.701], [6.079, 1.516, 17.089], [3.74, 1.933, 20.604], [6.119, 6.581, 24.655], [9.621, 3.77, 24.709], [2.614, 2.762, 16.704], [2.623, 10.461, 23.188], [7.745, 2.889, 20.759], [6.121, 1.332, 24.658], [6.121, 5.211, 23.184], [9.688, 5.57, 21.013], [7.915, 1.049, 19.756], [4.812, 8.07, 21.014], [0.613, 1.149, 20.414], [7.87, 9.348, 22.898], [6.121, 10.461, 23.188], [9.622, 9.019, 24.709], [6.122, 3.773, 24.712], [7.849, 6.056, 20.17], [4.369, 6.622, 22.698], [6.758, 7.702, 20.695], [5.794, 2.154, 20.385], [8.964, 8.111, 19.299], [6.637, 4.788, 21.055], [4.371, 4.096, 22.898], [4.37, 7.873, 24.285], [6.686, 1.774, 14.728], [1.877, 2.783, 20.544], [7.871, 2.625, 24.286], [8.4, 8.682, 17.216], [7.918, 9.467, 20.389], [4.371, 9.346, 22.899], [0.603, 1.415, 15.775], [3.7, 6.438, 16.378], [6.031, 0.738, 18.92], [9.622, 10.461, 23.186], [0.875, 9.347, 22.899], [2.621, 5.21, 23.185], [7.87, 4.097, 22.896], [7.242, 7.308, 16.208], [1.11, 10.315, 19.048], [2.502, 0.402, 21.189], [5.918, 10.002, 21.015], [4.526, 6.286, 20.086], [9.621, 1.329, 24.658], [0.87, 6.622, 22.701], [3.256, 8.606, 20.021], [7.528, 10.214, 16.021], [3.255, 5.46, 18.121], [0.711, 7.981, 20.571], [1.349, 7.688, 18.268], [0.72, 6.294, 11.781], [0.634, 10.37, 15.846], [6.975, 5.933, 16.87], [1.645, 6.33, 16.22], [1.535, 2.771, 15.65], [9.853, 7.218, 16.788], [3.516, 5.248, 19.608], [8.433, 4.061, 19.221], [0.241, 5.391, 18.216], [3.984, 0.646, 18.965], [10.002, 9.891, 16.719], [0.652, 6.664, 17.352], [7.22, 1.214, 16.006], [8.44, 1.994, 16.583], [0.37, 3.754, 15.928], [4.049, 3.85, 19.826], [1.994, 9.926, 16.322], [6.973, 9.494, 18.518], [2.154, 2.825, 14.28], [8.017, 4.874, 16.512], [4.61, 2.992, 15.254]]}, "structure_after_r2SCAN": {"cell_angstrom": [10.5, 10.5, 30.0], "elements": "O O O O Si O O Si O O O Si O O Si O O Si O O O O O O O O O O Si O Si O Si O O Si O Si O O O O Si O Si O O Si O O Si Si Si O O Si O O O O O Si Si O Si Si O Si Si Si O O O O O O O O O O Hf Hf Hf Hf Hf O Hf O O Hf Hf O O O O O O O O Hf O O O Hf Hf O Hf O O Hf Hf O Hf O O Hf O O O O O O Hf O O Hf Hf Hf O O Hf Hf Hf O Hf O O O O O O O O O O O Sr O O P P O P O P O O O O P P O O O O O O O Sr", "tags": "0100001010110000100011001011011001110111011010101010100011111110001101102121212122212111221212222211221212211112222121111221121121112222111112211111111111111111111111111", "positions_angstrom": [[1.927, 1.31, 7.679], [7.763, 7.49, 11.327], [3.949, 4.829, 5.908], [0.362, 1.265, 5.558], [1.901, 1.433, 6.046], [4.692, 8.739, 5.424], [6.579, 5.591, 12.692], [2.369, 4.428, 6.038], [0.517, 9.708, 14.252], [0.579, 6.617, 7.482], [10.333, 7.731, 9.87], [4.972, 5.409, 12.802], [9.398, 4.539, 7.259], [5.057, 4.369, 8.108], [8.849, 8.543, 6.104], [2.846, 0.21, 5.532], [1.174, 8.909, 11.912], [0.757, 1.27, 8.795], [10.086, 7.746, 5.382], [2.122, 8.178, 5.903], [9.212, 9.582, 12.373], [8.882, 5.095, 11.544], [7.41, 8.107, 5.471], [7.438, 3.297, 8.484], [5.375, 2.959, 10.217], [5.612, 6.641, 6.717], [4.935, 7.861, 9.506], [2.496, 7.525, 10.242], [5.364, 5.053, 6.678], [0.547, 3.704, 11.992], [4.429, 2.624, 11.47], [6.166, 9.104, 7.542], [8.04, 3.655, 7.007], [2.855, 2.514, 11.227], [0.144, 4.928, 9.588], [9.732, 8.959, 8.983], [9.86, 1.13, 7.991], [0.248, 9.977, 12.661], [4.855, 1.156, 12.069], [0.739, 2.168, 10.053], [2.357, 2.89, 5.484], [8.48, 9.557, 9.844], [7.498, 5.894, 11.386], [6.804, 4.389, 6.196], [1.285, 2.33, 11.601], [1.598, 4.3, 7.493], [4.238, 9.001, 11.726], [5.981, 8.136, 6.234], [6.72, 9.867, 11.769], [1.528, 5.65, 5.283], [5.229, 10.241, 11.326], [9.491, 1.085, 6.404], [6.168, 3.988, 9.249], [8.904, 10.156, 5.952], [3.611, 9.394, 7.73], [0.962, 7.053, 5.964], [4.382, 5.778, 14.227], [0.533, 10.021, 9.105], [6.711, 5.281, 10.082], [0.697, 0.985, 12.305], [4.714, 3.774, 12.602], [8.058, 9.091, 11.335], [3.995, 7.651, 10.812], [8.875, 8.168, 7.678], [4.966, 9.235, 8.621], [0.256, 5.11, 7.997], [4.311, 6.286, 11.612], [10.453, 4.989, 11.208], [3.306, 9.262, 6.13], [1.046, 7.637, 10.932], [5.117, 10.443, 9.702], [8.444, 2.309, 6.184], [3.112, 6.48, 24.218], [0.528, 2.518, 18.3], [3.108, 1.23, 24.221], [6.031, 5.356, 16.305], [6.61, 8.92, 24.276], [10.214, 10.085, 20.707], [4.857, 1.27, 22.266], [7.819, 6.415, 17.743], [10.111, 5.108, 22.746], [4.86, 2.523, 23.85], [1.361, 7.772, 23.848], [9.768, 3.339, 16.93], [8.359, 7.773, 23.848], [4.399, 8.068, 16.768], [3.225, 9.346, 17.871], [10.213, 2.673, 20.673], [8.359, 1.272, 22.266], [1.36, 2.522, 23.849], [0.913, 4.03, 19.642], [3.111, 8.92, 24.28], [2.763, 5.288, 20.236], [1.362, 3.994, 22.46], [1.356, 1.271, 22.264], [3.111, 3.671, 24.278], [10.109, 6.477, 24.218], [8.357, 6.522, 22.263], [6.447, 1.154, 16.597], [4.234, 1.783, 20.174], [6.608, 6.479, 24.218], [10.11, 3.668, 24.271], [3.0, 2.554, 16.252], [3.113, 10.358, 22.751], [8.201, 2.791, 20.336], [6.61, 1.23, 24.221], [6.61, 5.109, 22.747], [10.164, 5.418, 20.586], [8.406, 0.918, 19.331], [5.292, 7.938, 20.595], [1.071, 1.04, 19.955], [8.36, 9.245, 22.46], [6.61, 10.359, 22.75], [10.111, 8.917, 24.272], [6.611, 3.67, 24.275], [8.379, 5.96, 19.673], [4.858, 6.52, 22.261], [7.218, 7.552, 20.256], [6.284, 2.001, 19.95], [9.48, 7.887, 19.076], [7.142, 4.707, 20.624], [4.86, 3.993, 22.461], [4.86, 7.771, 23.848], [7.171, 1.48, 14.272], [2.375, 2.65, 20.063], [8.361, 2.523, 23.849], [8.76, 8.378, 16.804], [8.423, 9.31, 20.002], [4.86, 9.243, 22.462], [0.9, 1.227, 15.627], [4.118, 6.281, 16.152], [6.543, 0.561, 18.52], [10.112, 10.358, 22.748], [1.364, 9.245, 22.462], [3.111, 5.108, 22.748], [8.36, 3.995, 22.459], [7.717, 7.104, 15.5], [1.598, 10.185, 18.652], [2.982, 0.281, 20.763], [6.402, 9.876, 20.575], [5.06, 6.166, 19.612], [10.11, 1.226, 24.221], [1.359, 6.519, 22.264], [3.716, 8.461, 19.634], [8.007, 9.937, 15.572], [3.606, 5.229, 17.833], [1.214, 7.899, 20.178], [1.802, 7.527, 17.896], [0.739, 6.287, 11.77], [0.924, 10.174, 15.67], [7.479, 5.827, 16.329], [2.079, 6.138, 15.878], [1.841, 2.531, 15.29], [10.302, 7.042, 16.403], [4.029, 5.094, 19.288], [8.78, 3.946, 18.742], [0.67, 5.244, 17.866], [4.482, 0.49, 18.543], [10.365, 9.694, 16.628], [1.097, 6.502, 16.992], [7.654, 0.924, 15.569], [8.795, 1.763, 16.227], [0.74, 3.577, 15.544], [4.595, 3.717, 19.511], [2.335, 9.729, 15.984], [7.49, 9.318, 18.135], [2.342, 2.441, 13.871], [8.431, 4.673, 16.036], [4.914, 2.353, 14.747]]}, "run_times": ["melt and quench of 2 cells with the learned potential PET-MAD, 64 runs (169 atoms): 3,320 to 8,867 s each on 4 vCPUs (AMD EPYC).", "r²SCAN relaxation, 127 runs (169 atoms): 142 to 1,340 s each on 16 vCPUs (AMD EPYC, Intel Xeon).", "HSE06 single point, 4 runs (169 atoms): 420 to 1,516 s each on 16 vCPUs (AMD EPYC, Intel Xeon)."]}